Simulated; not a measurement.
{"formula": "Ti8Nb2Rh", "space_group": "C2/m", "property": "electric field gradients and quadrupole couplings", "method": {"name": "r²SCAN", "program": "dft", "known_error": "In our tests on 74 crystals, none a known magnet or with a U, 83 quadrupole couplings lay typically 10% from the measured ones, but small ones can be far off, and in four salts with nearly degenerate d orbitals Fe's Mössbauer splittings were mostly 1.6 to 3 times too large."}, "notes": ["The gradients are for atoms at rest. Vzz is the tensor's principal value of largest size. A coupling is the size of eQVzz/h, for the isotope's tabulated quadrupole moment Q (Stone, IAEA, INDC(NDS)-0833, 2021). A site's number counts its element's sites in the structure's order.", "The gradients are those of the magnetic state, whose order, uneven filling of the orbitals or slight distortion can give a site a gradient or an asymmetry that the structure's symmetry forbids. Where it makes a site's atoms differ, the largest is given. An NQR line leaves out the hyperfine field of that order, which would split it."], "caution": "Some of these results are doubtful; see the notes after them.", "structure": {"cell": {"a": 15.319, "b": 4.511, "c": 5.369, "beta": 90.49}, "sites": [["Ti", "4i", 0.0819, 0, 0.5854], ["Ti", "4i", 0.1692, 0, 0.0979], ["Ti", "4i", 0.3551, 0, 0.1987], ["Ti", "4i", 0.4554, 0, 0.7245], ["Nb", "4i", 0.2684, 0, 0.6488], ["Rh", "2a", 0, 0, 0]], "relaxed_in": "r²SCAN", "starting_structure": "a calculated one from the Alexandria database"}, "values": {"sites": {"Ti1": {"Vzz_1e21_V_per_m2": -1.33, "asymmetry": 0.7, "isotope": "49Ti", "quadrupole_coupling_size_MHz": 7.95, "highest_NQR_line_MHz": 1.62}, "Ti2": {"Vzz_1e21_V_per_m2": 1.34, "asymmetry": 0.97, "isotope": "49Ti", "quadrupole_coupling_size_MHz": 8.02, "highest_NQR_line_MHz": 1.54}, "Ti3": {"Vzz_1e21_V_per_m2": 1.47, "asymmetry": 0.55, "isotope": "49Ti", "quadrupole_coupling_size_MHz": 8.76, "highest_NQR_line_MHz": 1.82}, "Ti4": {"Vzz_1e21_V_per_m2": 1.07, "asymmetry": 0.62, "isotope": "49Ti", "quadrupole_coupling_size_MHz": 6.36, "highest_NQR_line_MHz": 1.31}, "Nb": {"Vzz_1e21_V_per_m2": -3.28, "asymmetry": 0.46, "Vzz_axis": "at 46° to its shortest bond (to Ti)", "isotope": "93Nb", "quadrupole_coupling_size_MHz": 25.4, "highest_NQR_line_MHz": 4.16}, "Rh": {"Vzz_1e21_V_per_m2": -3.18, "asymmetry": 0.92}}}, "ground_state": {"method": "r²SCAN", "program": "dft", "energy_above_hull_meV_per_atom": 39, "magnetic_order": "antiferromagnetic", "kind_of_order_is_decided_in_this_method": false}, "notes_on_the_results": {"notes": ["By Löwdin's projections, Nb's d orbitals hold 4.59 electrons, and dxy + dx²−y² − (dxz + dyz)/2 − dz² is +0.03, with z along the axis of Vzz. These counts move charge from anions to cations, so they compare only between sites with like neighbours, and to about 0.03 electron. A positive imbalance makes Vzz more positive, but uneven p orbitals, which aren't counted, often outweigh it.", "At Ti1, Ti2, Ti3, Ti4 and Rh, a coarser mesh of k-points may change the gradient by up to a quarter, or by 0.04 × 10²¹ V/m² where it is small.", "Where the asymmetry is near 1, Vzz's sign and axis say little.", "The remaining notes are on the crystal's structure and ground state.", "The magnetic order is undecided, since the lowest states are too close to rank with confidence. DFT often gives a metal weak moments that the real one lacks, so this one's may not be real."]}, "run_times": {"this_property": ["r²SCAN single point with electric field gradients, 2 runs (11 atoms, spin-polarised): 2.5 min (480 k-points) and 5.3 min (1,050 k-points) on 16 vCPUs (AMD EPYC).", "r²SCAN single point (11 atoms, 480 k-points, spin-polarised): 3.0 min on 16 vCPUs (AMD EPYC).", "Together these used 2.9 vCPU-hours."]}}